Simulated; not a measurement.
{"formula": "MgAg2Au2Ga", "space_group": "Pmc2_1", "property": "electric field gradients and quadrupole couplings", "method": {"name": "r²SCAN", "program": "dft", "known_error": "These runs use's own PAW data, which differ from the ground state's."}, "notes": ["The gradients are for atoms at rest. Vzz is the tensor's principal value of largest size. A coupling is the size of eQVzz/h, for the isotope's tabulated quadrupole moment Q (Stone, IAEA, INDC(NDS)-0833, 2021). A site's number counts its element's sites in the structure's order.", "Spin–orbit coupling is left out, which can move the gradients at and beside Au. In our tests it moved some heavy elements' by next to nothing, and Bi's in Bi₂Se₃ by over half."], "caution": "Some of these results are doubtful; see the notes after them.", "structure": {"cell": {"a": 4.589, "b": 7.884, "c": 5.831}, "sites": [["Mg", "2a", 0, 0.0041, 0], ["Ag", "2a", 0, 0.3374, 0.2597], ["Ag", "2b", 0.5, 0.4891, 0.0024], ["Au", "2a", 0, 0.3124, 0.7602], ["Au", "2b", 0.5, 0.1393, 0.2538], ["Ga", "2b", 0.5, 0.1856, 0.7231]], "relaxed_in": "r²SCAN", "starting_structure": "a calculated one from the Alexandria database"}, "values": {"sites": {"Mg": {"Vzz_1e21_V_per_m2": 0.59, "asymmetry": 0.46, "isotope": "25Mg", "quadrupole_coupling_size_MHz": 2.83, "highest_NQR_line_MHz": 0.818}, "Ag1": {"Vzz_1e21_V_per_m2": 2.11, "asymmetry": 0.26}, "Ag2": {"Vzz_1e21_V_per_m2": 2.09, "asymmetry": 0.44}, "Au1": {"Vzz_1e21_V_per_m2": 8.47, "asymmetry": 0.67, "Vzz_axis": "at 89° to its shortest bond (to Ga)", "isotope": "197Au", "quadrupole_coupling_size_MHz": 112, "highest_NQR_line_MHz": 60.1}, "Au2": {"Vzz_1e21_V_per_m2": 14.1, "asymmetry": 0.07, "Vzz_axis": "along c (towards a neighbouring Ga)", "isotope": "197Au", "quadrupole_coupling_size_MHz": 187, "highest_NQR_line_MHz": 93.4}, "Ga": {"Vzz_1e21_V_per_m2": 8.44, "asymmetry": 0.37, "isotope": "69Ga", "quadrupole_coupling_size_MHz": 34.9, "highest_NQR_line_MHz": 17.8}}}, "ground_state": {"method": "r²SCAN", "program": "dft", "energy_above_hull_meV_per_atom": 55, "magnetic_order": "none"}, "notes_on_the_results": {"notes": ["By Löwdin's projections in the DFT code, Au1's d orbitals hold 9.71 electrons, and dxy + dx²−y² − (dxz + dyz)/2 − dz² is −0.07, with z along the axis of Vzz; Au2's d orbitals hold 9.72 electrons, and dxy + dx²−y² − (dxz + dyz)/2 − dz² is +0.01, with z along the axis of Vzz. These counts move charge from anions to cations, so they compare only between sites with like neighbours, and to about 0.03 electron. A positive imbalance makes Vzz more positive, but uneven p orbitals, which aren't counted, often outweigh it.", "The gradient at Au1 and Au2 is less sure than the known error says. Those of linear gold(I) were 11 to 38% too small, and those of square-planar gold(III) up to 1.9 mm/s off, most of all where the measured one is near zero.", "At Mg, Ag1, Ag2 and Ga, a coarser mesh of k-points may change the gradient by up to a quarter, or by 0.04 × 10²¹ V/m² where it is small."]}, "run_times": {"this_property": ["r²SCAN single point with electric field gradients (12 atoms, 864 k-points): 2.6 min on 4 vCPUs (Intel Xeon).", "r²SCAN single point with electric field gradients on a coarser k-mesh as a check (12 atoms, 420 k-points): 1.8 min on 4 vCPUs (Intel Xeon).", "r²SCAN single point (12 atoms, 420 k-points): 57 s on 4 vCPUs (AMD EPYC).", "Together these used 21 vCPU-minutes."]}}